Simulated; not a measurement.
{"formula": "MoRu7", "space_group": "P-6m2", "property": "shifts of the vibrations at Γ with pressure", "method": {"name": "harmonic modes at Γ, from force constants by perturbation theory in r²SCAN, in cells with 2% less and more volume, with the shape and atoms relaxed", "program": "The DFT code, with our own scripts for the modes and their slopes", "known_error": "In our only test on a metal, Sb, the slope was nearly twice the measured one, while in 14 insulators without moments, half of 62 measured slopes, all under 10 cm⁻¹ per GPa, were met within 0.4."}, "notes": ["A Grüneisen parameter is −d ln ν/d ln V, and a slope is that times the frequency over the bulk modulus, both at zero pressure and 0 K.", "In our tests, two codes' Grüneisen parameters differed by up to 0.15 for lines above 170 cm⁻¹, and mostly by up to 0.4 for those from 90 to 150, and none under 90 was compared. For a line near 90 cm⁻¹ that pressure softens fast, they were −5.9 and −4.4.", "The k-points can move a metal's low modes far: in our tests a denser mesh raised one by half in one metal, and made a large imaginary one real in another."], "caution": "Some of these results are doubtful; see the notes after them.", "values": {"highest_mode_slope_cm-1_per_GPa": 2.1, "highest_mode_gruneisen_parameter": 2.86, "least_gruneisen_parameter_of_modes_from_50_cm-1": 1.89, "modes": [{"frequency_cm-1": 126, "symmetry": "A2′", "allowed_in": "neither Raman nor infrared", "gruneisen_parameter": 2.3, "slope_cm-1_per_GPa": 0.9, "kinetic_energy_and_motion": "Ru 100%"}, {"frequency_cm-1": 129, "symmetry": "E′", "allowed_in": "Raman and infrared", "gruneisen_parameter": 2.2, "slope_cm-1_per_GPa": 0.9, "kinetic_energy_and_motion": "Ru 81%, Mo 19%"}, {"frequency_cm-1": 157, "symmetry": "E″", "allowed_in": "Raman", "gruneisen_parameter": 2.0, "slope_cm-1_per_GPa": 1.0, "kinetic_energy_and_motion": "Ru 100%"}, {"frequency_cm-1": 161, "symmetry": "A2″", "allowed_in": "infrared", "gruneisen_parameter": 2.5, "slope_cm-1_per_GPa": 1.2, "kinetic_energy_and_motion": "Mo 77%, Ru 23%"}, {"frequency_cm-1": 179, "symmetry": "E″", "allowed_in": "Raman", "gruneisen_parameter": 2.87, "slope_cm-1_per_GPa": 1.6, "kinetic_energy_and_motion": "Ru 100%"}, {"frequency_cm-1": 179, "symmetry": "E′", "allowed_in": "Raman and infrared", "gruneisen_parameter": 3.25, "slope_cm-1_per_GPa": 1.8, "kinetic_energy_and_motion": "Ru 99%"}, {"frequency_cm-1": 185, "symmetry": "E′", "allowed_in": "Raman and infrared", "gruneisen_parameter": 1.94, "slope_cm-1_per_GPa": 1.1, "kinetic_energy_and_motion": "Ru 83%, Mo 17%"}, {"frequency_cm-1": 195, "symmetry": "A2″", "allowed_in": "infrared", "gruneisen_parameter": 2.25, "slope_cm-1_per_GPa": 1.3, "kinetic_energy_and_motion": "Ru 93%"}, {"frequency_cm-1": 196, "symmetry": "A2′", "allowed_in": "neither Raman nor infrared", "gruneisen_parameter": 2.01, "slope_cm-1_per_GPa": 1.2, "kinetic_energy_and_motion": "Ru 100%"}, {"frequency_cm-1": 205, "symmetry": "E′", "allowed_in": "Raman and infrared", "gruneisen_parameter": 2.93, "slope_cm-1_per_GPa": 1.8, "kinetic_energy_and_motion": "Mo 51%, Ru 49%"}, {"frequency_cm-1": 212, "symmetry": "A1′", "allowed_in": "Raman", "gruneisen_parameter": 2.95, "slope_cm-1_per_GPa": 1.9, "kinetic_energy_and_motion": "Ru 100%"}, {"frequency_cm-1": 220, "symmetry": "E′", "allowed_in": "Raman and infrared", "gruneisen_parameter": 1.89, "slope_cm-1_per_GPa": 1.3, "kinetic_energy_and_motion": "Ru 100%"}, {"frequency_cm-1": 227, "symmetry": "A1′", "allowed_in": "Raman", "gruneisen_parameter": 2.72, "slope_cm-1_per_GPa": 1.9, "kinetic_energy_and_motion": "Ru 100%"}, {"frequency_cm-1": 245, "symmetry": "A2″", "allowed_in": "infrared", "gruneisen_parameter": 2.86, "slope_cm-1_per_GPa": 2.1, "kinetic_energy_and_motion": "Ru 95%"}], "bulk_modulus_GPa": 328, "percent_change_of_axes_for_1_percent_of_volume": {"a": 0.35, "c": 0.3}}, "structure": {"cell": {"a": 5.436, "c": 4.293}, "sites": [["Mo", "1a", 0, 0, 0], ["Ru", "1d", "1/3", "2/3", 0.5], ["Ru", "3j", 0.497, 0.503, 0], ["Ru", "3k", 0.8311, 0.1689, 0.5]], "relaxed_in": "r²SCAN", "starting_structure": "an ordered model of a disordered alloy, made by putting other elements into a structure from the Materials Project or the Crystallography Open Database and relaxing it with the learned potential PET-OMat"}, "ground_state": {"method": "r²SCAN", "program": "dft", "energy_above_hull_meV_per_atom": 0, "magnetic_order": "none"}, "notes_on_the_results": {"notes": ["If it's really a metal, free electrons largely hide the infrared lines.", "A separate calculation of its harmonic spectrum, by frozen waves, found no imaginary mode at its own wavevectors."]}, "run_times": {"this_property": ["r²SCAN relaxation in a fixed cell, 5 runs (8 atoms, 972 k-points): from 7 s (1 step) to 18 s (3 steps) on 16 vCPUs (AMD EPYC), summing to 63 s.", "r²SCAN DFPT Γ-point phonons with their ground state, 3 runs (8 atoms, 972 k-points): 10 to 11 min each on 16 vCPUs (AMD EPYC), summing to 32 min.", "Together these used 8.8 vCPU-hours."]}}